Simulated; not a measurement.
{"formula": "NpSb", "space_group": "P4/mmm", "property": "Bader charges", "method": {"name": "r²SCAN+rVV10, with Bader's analysis of the density", "program": "our DFT code", "known_error": "In our tests on over 100 crystals, our DFT code's and VASP's mean charges of an element differed by 0.01 e in the median, and by about 0.3 e at most, in perchlorates, where our DFT code's match a calculation with all the electrons."}, "notes": ["A Bader charge is not an oxidation state: in a salt it's usually smaller, and in an alloy it also counts how the atoms share the space.", "Our own script averages the atoms' charges, and gives any maximum of the density on a bond between two like atoms of a non-metal or metalloid to those atoms.", "Electrons between the atoms, as in an electride, count as an atom's unless the density has a maximum there.", "The values leave out spin–orbit coupling.", "The remaining notes are on the crystal's structure and ground state.", "A real form can lie above another if it is made at high pressure or temperature. DFT can also misrank two forms, as r²SCAN puts rutile above anatase, and hcp Co above bcc.", "A partly filled 5f shell has several states in r²SCAN, and a calculation can end in one that is up to 0.1 eV per atom above the lowest, with another gap and another ranking of the magnetic orders. In our tests, r²SCAN's volumes for metals with moments on uranium, plutonium or americium ran from 6% too small to 15% too large.", "The ground state's moments on neptunium are the spins alone, without the orbital moments that spin–orbit coupling brings. The real moments on neptunium, and their order, may be quite different, and in many such metals they vanish.", "DFT can miss strong correlation in the 5f bands of neptunium, so the real states at the Fermi level may be quite different.", "r²SCAN+rVV10 can give a metal moments that are too large, or that the real one lacks, and can choose the wrong order."], "caution": "The crystal's structure or ground state is in some doubt; see the notes after the results.", "values": {"mean_charges_e": {"Np": 1.16, "Sb": -1.16}, "mean_basin_volumes_Å3": {"Np": 23.8, "Sb": 31.2}}, "structure": {"cell": {"a": 3.997, "c": 3.439}, "sites": [["Np", "1a", 0, 0, 0], ["Sb", "1d", 0.5, 0.5, 0.5]], "relaxed_in": "r²SCAN+rVV10", "starting_structure": "a calculated one from the Materials Project"}, "ground_state": {"method": "r²SCAN+rVV10", "program": "our DFT code", "energy_above_hull_meV_per_atom": 143, "magnetic_order": "ferromagnetic", "kind_of_order_is_decided_in_this_method": false}, "notes_on_the_results": {"notes": ["The remaining notes are on the crystal's structure and ground state.", "The crystal lies 143 meV per atom above another structure of this formula, a measured one (COD 1538581) in space group Fm-3m.", "The magnetic order is undecided, since the states that were compared may fill their orbitals differently."]}, "run_times": {"this_property": ["Our DFT code, r²SCAN+rVV10 single point with Bader charges (8 atoms, 384 k-points, spin-polarised): 2.7 min on 16 vCPUs (AMD EPYC)."]}}